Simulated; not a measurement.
{"series": "on several surfaces: first WF₆ binds at X–H and loses F as HF; and in this step H₂O replaces the grafted group's F with OH, releasing HF", "what_changes": "the surface", "about": "These values are gathered from the members' own records, and the series may have further members that aren't given here. A pair of members is compared in the methods that have both. The methods disagree on it if two put it in opposite orders, each by more than any stated margin, and it's otherwise too close to tell if one is within that margin. Signs are counted likewise. A percentage is null where the mean size is within the margin. Agreement between methods doesn't show that they're right.", "quantities": [{"quantity": "the barrier from the lowest earlier minimum on the surface to the saddle, in eV", "methods_and_checks": ["Plane-wave PAW DFT on slabs in the DFT code, with no zero-point terms. A learned potential proposed the structures, r²SCAN+rVV10 converged them, and any other method is a single point on those. This sort of step missed our check against measurements. Against 4 measured apparent activation energies, of silanes with silica's OH and of water with Al–CH₃, with zero-point terms added, r²SCAN+rVV10 was off by 0.27 eV on average (31% of their mean size), and too low in 2. On the same structures the error was 0.26 eV (30%) in HSE06-D3(BJ), 0.28 eV (33%) in rev-vdW-DF2, 0.48 eV (56%) in RPBE. Of 5 differences over 0.3 eV between those cases, r²SCAN+rVV10 had the right sign in 3, and was off by 0.45 eV (55%) on average. One reference was measured in supercritical CO₂, and one is our slope through two measured rates. No barrier of a metal precursor, or on a nitride, was checked. As a rough test of energies, one molecule's ligand exchanges in r²SCAN+rVV10 released this share of a whole cycle's measured heat, which includes the film's condensation: 72% for Al₂O₃. RPBE has no dispersion term, so can put a state that dispersion binds, as it does a large adsorbed molecule, far too high. The methods' agreement is therefore also counted without it."], "members": [{"member": "amorphous InGaZnO₄ with 6.9 OH per nm²", "note": "It lies at whichever site of one amorphous patch its own search chose, so a difference from another member can be that of their sites.", "r²SCAN+rVV10": 1.13, "HSE06-D3(BJ)": 1.1, "rev-vdW-DF2": 1.03, "RPBE": 0.71, "ωB97M-V": 1.2}, {"member": "α-cristobalite SiO₂(101) with 4.9 single silanols per nm²", "r²SCAN+rVV10": 0.75, "HSE06-D3(BJ)": 0.93, "rev-vdW-DF2": 0.87, "RPBE": 1.3, "ωB97M-V": 0.86}], "agreement": {"margin": 0.03, "all methods but RPBE": {"on_each_member's_sign": {"agree": 2, "disagree": 0}, "on_each_pair's_order": {"agree": 1, "disagree": 0}}, "all methods": {"on_each_member's_sign": {"agree": 2, "disagree": 0}, "on_each_pair's_order": {"agree": 0, "disagree": 1}}, "HSE06-D3(BJ) against r²SCAN+rVV10": {"on_each_member's_sign": {"agree": 2, "disagree": 0}, "on_each_pair's_order": {"agree": 1, "disagree": 0}, "mean_difference": 0.075, "mean_absolute_difference_as_percent_of_the_mean_size": 11.2, "mean_absolute_difference_in_changes_between_members_as_percent_of_their_mean_size": 55.3}, "rev-vdW-DF2 against r²SCAN+rVV10": {"on_each_member's_sign": {"agree": 2, "disagree": 0}, "on_each_pair's_order": {"agree": 1, "disagree": 0}, "mean_difference": 0.01, "mean_absolute_difference_as_percent_of_the_mean_size": 11.7, "mean_absolute_difference_in_changes_between_members_as_percent_of_their_mean_size": 57.9}, "ωB97M-V against r²SCAN+rVV10": {"on_each_member's_sign": {"agree": 2, "disagree": 0}, "on_each_pair's_order": {"agree": 1, "disagree": 0}, "mean_difference": 0.09, "mean_absolute_difference_as_percent_of_the_mean_size": 9.6, "mean_absolute_difference_in_changes_between_members_as_percent_of_their_mean_size": 10.5}, "RPBE against r²SCAN+rVV10": {"on_each_member's_sign": {"agree": 2, "disagree": 0}, "on_each_pair's_order": {"agree": 0, "disagree": 1}, "mean_difference": 0.065, "mean_absolute_difference_as_percent_of_the_mean_size": 51.6, "mean_absolute_difference_in_changes_between_members_as_percent_of_their_mean_size": 255.3}}}, {"quantity": "the largest rise on the whole way from the reactants to the products, any desorption included, in eV", "methods_and_checks": ["Plane-wave PAW DFT on slabs in the DFT code, with no zero-point terms. A learned potential proposed the structures, r²SCAN+rVV10 converged them, and any other method is a single point on those. This sort of step missed our check against measurements. Against 4 measured apparent activation energies, of silanes with silica's OH and of water with Al–CH₃, with zero-point terms added, r²SCAN+rVV10 was off by 0.27 eV on average (31% of their mean size), and too low in 2. On the same structures the error was 0.26 eV (30%) in HSE06-D3(BJ), 0.28 eV (33%) in rev-vdW-DF2, 0.48 eV (56%) in RPBE. Of 5 differences over 0.3 eV between those cases, r²SCAN+rVV10 had the right sign in 3, and was off by 0.45 eV (55%) on average. One reference was measured in supercritical CO₂, and one is our slope through two measured rates. No barrier of a metal precursor, or on a nitride, was checked. As a rough test of energies, one molecule's ligand exchanges in r²SCAN+rVV10 released this share of a whole cycle's measured heat, which includes the film's condensation: 72% for Al₂O₃. RPBE has no dispersion term, so can put a state that dispersion binds, as it does a large adsorbed molecule, far too high. The methods' agreement is therefore also counted without it."], "members": [{"member": "amorphous InGaZnO₄ with 6.9 OH per nm²", "note": "It lies at whichever site of one amorphous patch its own search chose, so a difference from another member can be that of their sites.", "r²SCAN+rVV10": 1.13, "HSE06-D3(BJ)": 1.1, "rev-vdW-DF2": 1.03, "RPBE": 0.71, "ωB97M-V": 1.2}, {"member": "α-cristobalite SiO₂(101) with 4.9 single silanols per nm²", "r²SCAN+rVV10": 0.85, "HSE06-D3(BJ)": 0.93, "rev-vdW-DF2": 0.87, "RPBE": 1.3, "ωB97M-V": 0.86}], "agreement": {"margin": 0.03, "all methods but RPBE": {"on_each_member's_sign": {"agree": 2, "disagree": 0}, "on_each_pair's_order": {"agree": 1, "disagree": 0}}, "all methods": {"on_each_member's_sign": {"agree": 2, "disagree": 0}, "on_each_pair's_order": {"agree": 0, "disagree": 1}}, "HSE06-D3(BJ) against r²SCAN+rVV10": {"on_each_member's_sign": {"agree": 2, "disagree": 0}, "on_each_pair's_order": {"agree": 1, "disagree": 0}, "mean_difference": 0.025, "mean_absolute_difference_as_percent_of_the_mean_size": 5.6, "mean_absolute_difference_in_changes_between_members_as_percent_of_their_mean_size": 39.3}, "rev-vdW-DF2 against r²SCAN+rVV10": {"on_each_member's_sign": {"agree": 2, "disagree": 0}, "on_each_pair's_order": {"agree": 1, "disagree": 0}, "mean_difference": -0.04, "mean_absolute_difference_as_percent_of_the_mean_size": 6.1, "mean_absolute_difference_in_changes_between_members_as_percent_of_their_mean_size": 42.9}, "ωB97M-V against r²SCAN+rVV10": {"on_each_member's_sign": {"agree": 2, "disagree": 0}, "on_each_pair's_order": {"agree": 1, "disagree": 0}, "mean_difference": 0.04, "mean_absolute_difference_as_percent_of_the_mean_size": 4.0, "mean_absolute_difference_in_changes_between_members_as_percent_of_their_mean_size": 21.4}, "RPBE against r²SCAN+rVV10": {"on_each_member's_sign": {"agree": 2, "disagree": 0}, "on_each_pair's_order": {"agree": 0, "disagree": 1}, "mean_difference": 0.015, "mean_absolute_difference_as_percent_of_the_mean_size": 43.9, "mean_absolute_difference_in_changes_between_members_as_percent_of_their_mean_size": 310.7}}}, {"quantity": "the saddle's energy from the gas, in eV", "methods_and_checks": ["Plane-wave PAW DFT on slabs in the DFT code, with no zero-point terms. A learned potential proposed the structures, r²SCAN+rVV10 converged them, and any other method is a single point on those. This sort of step missed our check against measurements. Against 4 measured apparent activation energies, of silanes with silica's OH and of water with Al–CH₃, with zero-point terms added, r²SCAN+rVV10 was off by 0.27 eV on average (31% of their mean size), and too low in 2. On the same structures the error was 0.26 eV (30%) in HSE06-D3(BJ), 0.28 eV (33%) in rev-vdW-DF2, 0.48 eV (56%) in RPBE. Of 5 differences over 0.3 eV between those cases, r²SCAN+rVV10 had the right sign in 3, and was off by 0.45 eV (55%) on average. One reference was measured in supercritical CO₂, and one is our slope through two measured rates. No barrier of a metal precursor, or on a nitride, was checked. As a rough test of energies, one molecule's ligand exchanges in r²SCAN+rVV10 released this share of a whole cycle's measured heat, which includes the film's condensation: 72% for Al₂O₃. RPBE has no dispersion term, so can put a state that dispersion binds, as it does a large adsorbed molecule, far too high. The methods' agreement is therefore also counted without it."], "members": [{"member": "amorphous InGaZnO₄ with 6.9 OH per nm²", "note": "It lies at whichever site of one amorphous patch its own search chose, so a difference from another member can be that of their sites.", "r²SCAN+rVV10": 0.13, "HSE06-D3(BJ)": 0.28, "rev-vdW-DF2": 0.2, "RPBE": 0.59, "ωB97M-V": 0.27}, {"member": "α-cristobalite SiO₂(101) with 4.9 single silanols per nm²", "r²SCAN+rVV10": 0.01, "HSE06-D3(BJ)": 0.2, "rev-vdW-DF2": 0.18, "RPBE": 0.91, "ωB97M-V": 0.19}], "agreement": {"margin": 0.03, "all methods but RPBE": {"on_each_member's_sign": {"agree": 1, "disagree": 0, "too_close_to_tell": 1}, "on_each_pair's_order": {"agree": 0, "disagree": 0, "too_close_to_tell": 1}}, "all methods": {"on_each_member's_sign": {"agree": 1, "disagree": 0, "too_close_to_tell": 1}, "on_each_pair's_order": {"agree": 0, "disagree": 1}}, "HSE06-D3(BJ) against r²SCAN+rVV10": {"on_each_member's_sign": {"agree": 1, "disagree": 0, "too_close_to_tell": 1}, "on_each_pair's_order": {"agree": 1, "disagree": 0}, "mean_difference": 0.17, "mean_absolute_difference_as_percent_of_the_mean_size": 242.9, "mean_absolute_difference_in_changes_between_members_as_percent_of_their_mean_size": 33.3}, "rev-vdW-DF2 against r²SCAN+rVV10": {"on_each_member's_sign": {"agree": 1, "disagree": 0, "too_close_to_tell": 1}, "on_each_pair's_order": {"agree": 0, "disagree": 0, "too_close_to_tell": 1}, "mean_difference": 0.12, "mean_absolute_difference_as_percent_of_the_mean_size": 171.4, "mean_absolute_difference_in_changes_between_members_as_percent_of_their_mean_size": 83.3}, "ωB97M-V against r²SCAN+rVV10": {"on_each_member's_sign": {"agree": 1, "disagree": 0, "too_close_to_tell": 1}, "on_each_pair's_order": {"agree": 1, "disagree": 0}, "mean_difference": 0.16, "mean_absolute_difference_as_percent_of_the_mean_size": 228.6, "mean_absolute_difference_in_changes_between_members_as_percent_of_their_mean_size": 33.3}, "RPBE against r²SCAN+rVV10": {"on_each_member's_sign": {"agree": 1, "disagree": 0, "too_close_to_tell": 1}, "on_each_pair's_order": {"agree": 0, "disagree": 1}, "mean_difference": 0.68, "mean_absolute_difference_as_percent_of_the_mean_size": 971.4, "mean_absolute_difference_in_changes_between_members_as_percent_of_their_mean_size": 366.7}}}, {"quantity": "the adsorption energy, in eV", "methods_and_checks": ["Plane-wave PAW DFT on slabs in the DFT code, with no zero-point terms. A learned potential proposed the structures, r²SCAN+rVV10 converged them, and any other method is a single point on those. This sort of step missed our check against measurements. Against 4 measured apparent activation energies, of silanes with silica's OH and of water with Al–CH₃, with zero-point terms added, r²SCAN+rVV10 was off by 0.27 eV on average (31% of their mean size), and too low in 2. On the same structures the error was 0.26 eV (30%) in HSE06-D3(BJ), 0.28 eV (33%) in rev-vdW-DF2, 0.48 eV (56%) in RPBE. Of 5 differences over 0.3 eV between those cases, r²SCAN+rVV10 had the right sign in 3, and was off by 0.45 eV (55%) on average. One reference was measured in supercritical CO₂, and one is our slope through two measured rates. No barrier of a metal precursor, or on a nitride, was checked. As a rough test of energies, one molecule's ligand exchanges in r²SCAN+rVV10 released this share of a whole cycle's measured heat, which includes the film's condensation: 72% for Al₂O₃. RPBE has no dispersion term, so can put a state that dispersion binds, as it does a large adsorbed molecule, far too high. The methods' agreement is therefore also counted without it."], "members": [{"member": "amorphous InGaZnO₄ with 6.9 OH per nm²", "note": "It lies at whichever site of one amorphous patch its own search chose, so a difference from another member can be that of their sites.", "r²SCAN+rVV10": -1.0, "HSE06-D3(BJ)": -0.82, "rev-vdW-DF2": -0.83, "RPBE": -0.12, "ωB97M-V": -0.93}, {"member": "α-cristobalite SiO₂(101) with 4.9 single silanols per nm²", "r²SCAN+rVV10": -0.74, "HSE06-D3(BJ)": -0.73, "rev-vdW-DF2": -0.69, "RPBE": -0.4, "ωB97M-V": -0.68}], "agreement": {"margin": 0.03, "all methods but RPBE": {"on_each_member's_sign": {"agree": 2, "disagree": 0}, "on_each_pair's_order": {"agree": 1, "disagree": 0}}, "all methods": {"on_each_member's_sign": {"agree": 2, "disagree": 0}, "on_each_pair's_order": {"agree": 0, "disagree": 1}}, "HSE06-D3(BJ) against r²SCAN+rVV10": {"on_each_member's_sign": {"agree": 2, "disagree": 0}, "on_each_pair's_order": {"agree": 1, "disagree": 0}, "mean_difference": 0.095, "mean_absolute_difference_as_percent_of_the_mean_size": 10.9, "mean_absolute_difference_in_changes_between_members_as_percent_of_their_mean_size": 65.4}, "rev-vdW-DF2 against r²SCAN+rVV10": {"on_each_member's_sign": {"agree": 2, "disagree": 0}, "on_each_pair's_order": {"agree": 1, "disagree": 0}, "mean_difference": 0.11, "mean_absolute_difference_as_percent_of_the_mean_size": 12.6, "mean_absolute_difference_in_changes_between_members_as_percent_of_their_mean_size": 46.2}, "ωB97M-V against r²SCAN+rVV10": {"on_each_member's_sign": {"agree": 2, "disagree": 0}, "on_each_pair's_order": {"agree": 1, "disagree": 0}, "mean_difference": 0.065, "mean_absolute_difference_as_percent_of_the_mean_size": 7.5, "mean_absolute_difference_in_changes_between_members_as_percent_of_their_mean_size": 3.8}, "RPBE against r²SCAN+rVV10": {"on_each_member's_sign": {"agree": 2, "disagree": 0}, "on_each_pair's_order": {"agree": 0, "disagree": 1}, "mean_difference": 0.61, "mean_absolute_difference_as_percent_of_the_mean_size": 70.1, "mean_absolute_difference_in_changes_between_members_as_percent_of_their_mean_size": 207.7}}}, {"quantity": "the reaction energy, in eV", "methods_and_checks": ["Plane-wave PAW DFT on slabs in the DFT code, with no zero-point terms. A learned potential proposed the structures, r²SCAN+rVV10 converged them, and any other method is a single point on those. This sort of step missed our check against measurements. Against 4 measured apparent activation energies, of silanes with silica's OH and of water with Al–CH₃, with zero-point terms added, r²SCAN+rVV10 was off by 0.27 eV on average (31% of their mean size), and too low in 2. On the same structures the error was 0.26 eV (30%) in HSE06-D3(BJ), 0.28 eV (33%) in rev-vdW-DF2, 0.48 eV (56%) in RPBE. Of 5 differences over 0.3 eV between those cases, r²SCAN+rVV10 had the right sign in 3, and was off by 0.45 eV (55%) on average. One reference was measured in supercritical CO₂, and one is our slope through two measured rates. No barrier of a metal precursor, or on a nitride, was checked. As a rough test of energies, one molecule's ligand exchanges in r²SCAN+rVV10 released this share of a whole cycle's measured heat, which includes the film's condensation: 72% for Al₂O₃. RPBE has no dispersion term, so can put a state that dispersion binds, as it does a large adsorbed molecule, far too high. The methods' agreement is therefore also counted without it."], "members": [{"member": "amorphous InGaZnO₄ with 6.9 OH per nm²", "note": "It lies at whichever site of one amorphous patch its own search chose, so a difference from another member can be that of their sites.", "r²SCAN+rVV10": 0.01, "HSE06-D3(BJ)": -0.05, "rev-vdW-DF2": -0.01, "RPBE": 0.1, "ωB97M-V": -0.03}, {"member": "α-cristobalite SiO₂(101) with 4.9 single silanols per nm²", "r²SCAN+rVV10": -0.03, "HSE06-D3(BJ)": -0.1, "rev-vdW-DF2": -0.04, "RPBE": 0.19, "ωB97M-V": -0.05}], "agreement": {"margin": 0.03, "all methods but RPBE": {"on_each_member's_sign": {"agree": 0, "disagree": 0, "too_close_to_tell": 2}, "on_each_pair's_order": {"agree": 0, "disagree": 0, "too_close_to_tell": 1}}, "all methods": {"on_each_member's_sign": {"agree": 0, "disagree": 2}, "on_each_pair's_order": {"agree": 0, "disagree": 1}}, "HSE06-D3(BJ) against r²SCAN+rVV10": {"on_each_member's_sign": {"agree": 0, "disagree": 0, "too_close_to_tell": 2}, "on_each_pair's_order": {"agree": 1, "disagree": 0}, "mean_difference": -0.065, "mean_absolute_difference_as_percent_of_the_mean_size": null, "mean_absolute_difference_in_changes_between_members_as_percent_of_their_mean_size": 25.0}, "rev-vdW-DF2 against r²SCAN+rVV10": {"on_each_member's_sign": {"agree": 0, "disagree": 0, "too_close_to_tell": 2}, "on_each_pair's_order": {"agree": 0, "disagree": 0, "too_close_to_tell": 1}, "mean_difference": -0.015, "mean_absolute_difference_as_percent_of_the_mean_size": null, "mean_absolute_difference_in_changes_between_members_as_percent_of_their_mean_size": 25.0}, "ωB97M-V against r²SCAN+rVV10": {"on_each_member's_sign": {"agree": 0, "disagree": 0, "too_close_to_tell": 2}, "on_each_pair's_order": {"agree": 0, "disagree": 0, "too_close_to_tell": 1}, "mean_difference": -0.03, "mean_absolute_difference_as_percent_of_the_mean_size": null, "mean_absolute_difference_in_changes_between_members_as_percent_of_their_mean_size": 50.0}, "RPBE against r²SCAN+rVV10": {"on_each_member's_sign": {"agree": 0, "disagree": 0, "too_close_to_tell": 2}, "on_each_pair's_order": {"agree": 0, "disagree": 1}, "mean_difference": 0.155, "mean_absolute_difference_as_percent_of_the_mean_size": null, "mean_absolute_difference_in_changes_between_members_as_percent_of_their_mean_size": 325.0}}}]}